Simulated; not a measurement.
{"title": "Diffusion of Ni through C49 TiSi₂, by Si vacancies", "series": ["Guests in C49 TiSi₂, on the Si site", "Ni in silicides, on a non-metal's site"], "method": "Plane-wave PAW DFT in our DFT code, in a neutral periodic cell of the ideal crystal, of fixed size, at 0 K, with no zero-point energy or spin–orbit coupling. The learned potential PET-OMat-S 1.0 proposed starting structures, and gives none of the values. r²SCAN relaxed them with quicker settings: a 2×2×2 k-mesh, a smearing of 0.2 eV, coarser grids, larger cores for a host's late metals, and plane waves that fade out around 390 eV. r²SCAN's energies are single points at those structures, on a 5×5×5 mesh (interpolated from a coarser one) with that cutoff at 510 eV and a search for lower electronic and magnetic states, and are extrapolated from a smearing of 0.1 eV to none. PBEsol, RPBE and optB86b-vdW gave single points on the coarse mesh, with spin only where r²SCAN has moments and with those structures stretched to each one's own lattice, and take r²SCAN's correction for the mesh.", "search": "The potential found 39 forms and tried 89 paths between them. r²SCAN then made 23 relaxations, screened the saddles that could matter by single points, and made 9 climbing-image elastic bands, from bent starts. No saddle's vibrations were calculated. The search allows one vacancy, within 4.8 Å of the guest, and at most one host atom on a wrong site, so it leaves out clusters of vacancies. This is diffusion through the perfect lattice, while in a real film grain boundaries are often much faster.", "definitions": "The migration barrier is the highest saddle of the lowest path found on which the guest can travel without end, over the defect's lowest form. The pair has to travel as a whole, so the vacancy must also get round the guest, or leave it and come back. A binding energy is positive where the two attract. The activation energies are the highest saddle over the lone guest on its site, with and without the cost of making the vacancy, and hold at low temperature while few guests are paired. But where a vacancy costs less than the binding energy, most guests on these sites are paired in equilibrium, so the one with equilibrium vacancies counts from the pair, and equals the migration barrier. Clusters aren't allowed for. A guest that prefers another sort of site has to pay that difference too. A removed host atom goes to a reservoir at either of two limits. Each is where the host meets that pure element (hexagonal close-packed Ti; diamond-cubic Si) or, if that comes first, where the other element's vacancies cost nothing. Each method has its own limits, which are named as in r²SCAN. These are outer bounds, which ignore antisites, the host's other compounds and any that the guest would form. A relaxation volume is by how much the defect would swell the crystal at a fixed shape (which the bulk modulus also assumes), and directions are on the conventional cell's three axes.", "known_errors": "Against measurements, the main method's activation energies with equilibrium vacancies, taken at a pure element's chemical potential or midway between the two and not at these records' narrower limits, were 51% off on average (2.25 eV, and at worst 101% too high, for Mo in MoSi₂) for 10 cases in TiC, ZrC, NbC, NiAl, MoSi₂, TiSi₂, CoSi₂ and TiN, and 9 were too high. That misses our mark for the values. The other functionals erred alike. The cell's size and the search's limits explain a part. The rest, which wasn't tested, is probably that real samples are off stoichiometry, and diffuse by clusters of defects or along boundaries. So diffusion in a real film may be many decades faster. The barrier wasn't checked apart from the other terms. In tests, a final mesh 1.6 times as dense moved 9 barriers by 0.01 eV on average (0.4% of their size, and 0.03 eV at most), and 21 vacancies' formation energies by 0.03 eV on average (1.4% of their size, and 0.13 eV at most). Cells of twice the size moved 14 barriers by 0.09 eV on average (3.0% of their size, and 0.39 eV at most), and 12 vacancies' formation energies by 0.07 eV on average (2.3% of their size, and 0.29 eV at most). VASP in our DFT code's place moved 7 barriers by 0.01 eV on average (0.3% of their size, and 0.02 eV at most), and 4 vacancies' formation energies by 0.01 eV on average (0.3% of their size, and 0.02 eV at most). The search can miss a lower path or form. Of 53 routes that a test searched again, twice as hard and with other potentials, 4 ended with a saddle or a resting form over 0.1 eV lower, and 2 with one that much higher, by up to 23% of the barrier. Binding energies are less sure in proportion. The denser mesh moved 7 of them by 0.03 eV on average (9% of their size, and 0.06 eV at most), and the larger cells moved 10 by 0.04 eV (10%, and 0.14 eV at most).", "host": {"name": "C49 TiSi₂", "structure": "ZrSi₂ type (C49)", "space_group": "Cmcm (63)", "r²SCAN lattice constants, Å": [3.527, 13.514, 3.565], "r²SCAN bulk modulus, GPa": 139, "supercell": "120 sites, at least 13.2 Å from their images", "formation energy, eV per atom": {"r²SCAN": -0.55, "PBEsol": -0.67, "RPBE": -0.52, "optB86b-vdW": -0.57}, "r²SCAN mean Bader charges, e": {"Ti": 1.25, "Si": -0.62}, "r²SCAN chemical potentials, in eV from the pure elements'": {"Ti-rich (where Si vacancies cost nothing)": {"Ti": -0.25, "Si": -0.7}, "Si-rich": {"Ti": -1.66, "Si": 0.0}}}, "values": {"migration barrier, eV": {"r²SCAN": 1.4, "PBEsol": 1.36, "RPBE": 1.27, "optB86b-vdW": 1.25}, "vacancy's formation energy, eV": {"against pure Si": {"r²SCAN": 0.7, "PBEsol": 1.14, "RPBE": 0.69, "optB86b-vdW": 0.88}, "Ti-rich (where Si vacancies cost nothing)": {"r²SCAN": 0.0, "PBEsol": 0.14, "RPBE": 0.0, "optB86b-vdW": 0.03}, "Si-rich": {"r²SCAN": 0.7, "PBEsol": 1.14, "RPBE": 0.69, "optB86b-vdW": 0.88}}, "activation energy with equilibrium vacancies, eV": {"Ti-rich (where Si vacancies cost nothing)": {"r²SCAN": 1.65, "PBEsol": 1.72, "RPBE": 1.47, "optB86b-vdW": 1.49}, "Si-rich": {"r²SCAN": 2.36, "PBEsol": 2.73, "RPBE": 2.16, "optB86b-vdW": 2.34}}, "binding energy of the lowest pair, eV": {"r²SCAN": -0.25, "PBEsol": -0.22, "RPBE": -0.21, "optB86b-vdW": -0.21}, "activation energy at a fixed concentration of vacancies, eV": {"r²SCAN": 1.65, "PBEsol": 1.58, "RPBE": 1.47, "optB86b-vdW": 1.46}, "the path's highest hop that moves the guest": {"in which": "the guest moves 2.41 Å", "its top over the lowest pair, eV": {"r²SCAN": 1.4, "PBEsol": 1.36, "RPBE": 1.27, "optB86b-vdW": 1.25}}, "directions": "That barrier is for travel within the (0 1 0) plane or any equivalent. A vacancy that goes further than 4.8 Å from the guest wasn't tried, and might open more directions at that barrier.", "migration barrier in all three dimensions (an upper bound), eV": {"r²SCAN": 2.4, "PBEsol": 2.41, "RPBE": 2.24, "optB86b-vdW": 2.29}, "agreement": "r²SCAN, PBEsol, RPBE and optB86b-vdW put the migration barrier from 1.25 to 1.40 eV, a spread of 11% of r²SCAN's value."}, "rates": {"about": "Each is log₁₀ of a rate in s⁻¹, as ν exp(−E/kT) with that functional's energy. ν is 3.2 THz, the frequency in a sine-shaped well of the limiting hop's r²SCAN height, length and mass. That leaves out the entropy and the number of equivalent hops, which can add two or more decades, and an error of 0.1 eV is 0.75 decades at 400 °C.", "one pair's passages over the highest saddle": {"100 °C": {"r²SCAN": -6.4, "PBEsol": -5.9, "RPBE": -4.6, "optB86b-vdW": -4.4}, "400 °C": {"r²SCAN": 2.0, "PBEsol": 2.3, "RPBE": 3.0, "optB86b-vdW": 3.1}, "800 °C": {"r²SCAN": 5.9, "PBEsol": 6.1, "RPBE": 6.6, "optB86b-vdW": 6.6}}}, "the lowest form, in r²SCAN": {"form": "The guest is on a site of Si, 0.12 Å from its centre. Empty site: Si (4.7 Å from the guest).", "guest's nearest atoms' distances, Å": {"Si": [2.38, 2.39, 2.39, 2.41, 2.83, 2.9], "Ti": [2.64, 2.67, 2.79, 2.8]}, "guest's Bader charge, e": -0.53, "guest's Bader volume, Å³": 13.1, "guest's moment, μB": 0.0, "relaxation volume, Å³": -6.9, "atoms around the guest (x y z from it, Å)": "Si 1.67 0.13 1.69; Si 1.67 0.13 -1.71; Si -1.67 0.12 -1.70; Si -1.69 0.09 1.71; Ti 0.01 -1.90 1.83; Ti -0.01 -1.91 -1.87; Ti -1.80 2.13 -0.01; Ti 1.79 2.14 -0.01; Si 1.69 -2.27 -0.02; Si -1.71 -2.34 0.01; Si -0.01 2.59 1.76; Si -0.01 2.60 -1.77"}, "the highest saddle, in r²SCAN": {"on a hop in which": "the guest moves 2.41 Å", "guest's nearest atoms' distances, Å": {"Si": [2.46, 2.51, 2.57, 2.6, 2.66, 2.67], "Ti": [2.55, 2.55]}, "guest's Bader charge, e": -0.29, "guest's Bader volume, Å³": 14.4, "guest's moment, μB": 0.0, "relaxation volume, Å³": -6.4, "atoms around the guest (x y z from it, Å)": "Si 0.77 -2.19 -0.81; Si -0.84 2.20 0.85; Ti 0.93 2.18 -0.95; Ti -1.00 -2.12 1.00; Si 2.46 0.04 -0.76; Si 0.73 0.05 -2.49; Si -2.53 0.01 0.80; Si -0.81 -0.01 2.54; Ti 2.64 -1.98 0.92; Ti -0.94 -1.97 -2.68; Ti 0.86 2.02 2.72"}, "path": {"about": "Energies here are r²SCAN's with the quicker settings, over form A, which is the lowest with the final ones. These hops can be repeated without end, and each round advances the guest by 1.76 Å along [1 0 0] on average.", "forms": {"A": {"energy, eV": 0.0, "form": "The guest is on a site of Si, 0.12 Å from its centre. Empty site: Si (4.7 Å from the guest)."}, "B": {"energy, eV": 0.21, "form": "The guest is on a site of Si, 0.11 Å from its centre. Empty site: Si (3.3 Å from the guest)."}, "C": {"energy, eV": 0.63, "form": "The guest is on a site of Si, 0.09 Å from its centre. Empty or shared sites: Si (2.5 Å from the guest), Si (3.2 Å from the guest). An atom of Si (2.6 Å from the guest) lies off the sites, 2.49 Å from an atom of Ti."}}, "hops": [{"from": "B", "to": "C", "in which": "an atom of Si moves 2.37 Å", "top, eV": 1.08}, {"from": "C", "to": "C", "in which": "the guest moves 2.41 Å", "top, eV": 1.38}, {"from": "C", "to": "B", "in which": "an atom of Si moves 2.37 Å", "top, eV": 1.08}]}, "run_times": ["r²SCAN relaxation of the perfect supercell, in our DFT code (120 atoms): 64 s on 16 vCPUs (AMD EPYC).", "r²SCAN single points at the full cutoff, on the fine mesh with a search for lower electronic states, and on the coarse mesh, in our DFT code, 9 runs (119 to 120 atoms): 31 to 46 s each on one H100.", "single points in PBEsol, RPBE, optB86b-vdW, in our DFT code, 4 runs (119 to 120 atoms): 9 to 38 s each on one H100.", "relaxations of a reference crystal or molecule in each functional, in our DFT code, 8 runs (1 to 8 atoms): 6 to 86 s each on 8 vCPUs (AMD EPYC).", "a search for forms and paths with the learned potential PET-OMat-S 1.0, which only proposes structures (119 atoms): 726 s on 8 vCPUs (AMD EPYC).", "a stretch of the search for the lowest path, which is many r²SCAN relaxations and elastic bands, in our DFT code (119 atoms): 246 s on one H100.", "a search for single sites' forms with the learned potential PET-OMat-S 1.0, which only proposes structures, 2 runs (119 to 120 atoms): 127 to 196 s each on 4 vCPUs (AMD EPYC, Intel Xeon).", "r²SCAN relaxations of one site, in our DFT code, 2 runs (119 to 120 atoms): 323 to 363 s each on 8 vCPUs (AMD EPYC, AMD EPYC 9755)."]}